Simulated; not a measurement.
{"formula": "Li8PtO6", "space_group": "R-3", "property": "band gap under pressure", "method": {"name": "r²SCAN, from cells of slightly less and more volume with the shape and atoms relaxed, at 0 K", "program": "dft", "known_error": "In our tests of r²SCAN on nine mostly stiff crystals without moments, the gap's dE/d ln V was on average 1.0 eV from the measured one and its dE/dP 7 meV per GPa, though a soft crystal's error per GPa can be many times that."}, "notes": ["The slopes leave out spin–orbit coupling, which can change them.", "The remaining notes are on the crystal's structure and ground state.", "In our tests on compounds of Rh, Ir, Pd, Pt or Au with oxygen or a halogen, the gap in r²SCAN was typically 30 to 50% narrower than HSE06's, which may itself be too wide."], "structure": {"cell": {"a": 5.391, "c": 14.95}, "sites": [["Li", "6c", 0, 0, 0.3424], ["Li", "18f", 0.0172, 0.3158, 0.2158], ["Pt", "3a", 0, 0, 0], ["O", "18f", 0.0122, 0.3168, 0.0803]], "relaxed_in": "r²SCAN", "starting_structure": "a calculated one from the Materials Project"}, "values": {"gap_slope_with_pressure_meV_per_GPa": 24.8, "gap_slope_with_log_volume_eV": -2.67, "least_direct_gap_slope_with_log_volume_eV": -2.67, "hydrostatic_bulk_modulus_GPa": 108}, "ground_state": {"method": "r²SCAN", "program": "dft", "energy_above_hull_meV_per_atom": 0, "band_gap_eV": 2.67, "band_gap_with_spin_orbit_eV": 2.64, "magnetic_order": "none"}, "notes_on_the_results": {"notes": ["With 2% less and more volume (steps of 0.02 in ln V), and the shape and atoms relaxed, the pressure changes by +2.25 and −2.06 GPa, which is a bulk modulus of 108 GPa. Each 1% of volume changes a by 0.31% and c by 0.39%.", "The r²SCAN gap changes by +54 meV when squeezed and by −53 meV when stretched, so dE/d ln V is −2.67 eV and dE/dP is 24.8 meV per GPa.", "The gap stays direct, so the least direct gap has nearly the same slope."]}, "run_times": {"this_property": ["r²SCAN relaxation in a fixed cell, 5 runs (15 atoms, 7×7×7 k-mesh): from 8 s (3 steps) to 11 s (4 steps) on 16 vCPUs (AMD EPYC), summing to 45 s.", "r²SCAN single point with band energies, 3 runs (15 atoms): from 7 s to 8 s (both of those: 81 k-points, bands at 53 k-points) on 4 vCPUs (AMD EPYC), summing to 23 s.", "Together these used 14 vCPU-minutes."]}}